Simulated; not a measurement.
{"formula": "SrCaAuBi", "space_group": "F-43m", "property": "large polarons", "method": {"name": "r²SCAN+rVV10, by Fröhlich's model and Feynman's solution of it, from the band masses, the Born charges and the vibrations at Γ, with the response to a field in r²SCAN", "program": "dft", "known_error": "In our tests on six simple semiconductors and halides, the electrons' coupling lay within 20% of the value that follows from measurements in five (listed by Devreese, arXiv:cond-mat/0004497) and was half of it in CuCl (whose measured phonon we took from memory), and holes, edges of d or f bands and compounds of Pb, Bi or Po weren't tested."}, "notes": ["Spin–orbit coupling is left out. Where an edge is made of the levels of Au or Bi, other than s levels, it can change that carrier's mass severalfold, and the other values change with the mass.", "Masses are in electron masses, at the polar phonons' energy from each band edge, and α is the Fröhlich coupling. The model leaves out short-range forces, which can trap a carrier whatever its α.", "Here k is in the reciprocal vectors of the cell that is given.", "The remaining notes are on the crystal's structure and ground state.", "The ground state's two gaps alone don't show whether spin–orbit coupling has inverted the bands.", "Without spin–orbit coupling, the gap in r²SCAN+rVV10 of a compound of Pb, Bi or Po can be far wider than the real one, as it is in PbTe and Bi₂Te₃.", "With spin–orbit coupling a gap in r²SCAN+rVV10 is usually too narrow, unless the bands are inverted, so it needn't be nearer the real one than the gap without."], "caution": "Some of these results are doubtful; see the notes after them.", "values": {"electron_frohlich_coupling": null, "electron_polaron_binding_meV": null, "electron_polaron_mass_m_e": null, "hole_frohlich_coupling": 0.126, "hole_polaron_binding_meV": 2.2, "hole_polaron_mass_m_e": 0.13, "mean_longitudinal_polar_phonon_meV": 17}, "structure": {"cell": {"a": 7.726}, "sites": [["Sr", "4a", 0, 0, 0], ["Ca", "4b", 0.5, 0.5, 0.5], ["Au", "4c", 0.25, 0.25, 0.25], ["Bi", "4d", 0.75, 0.75, 0.75]], "relaxed_in": "r²SCAN+rVV10", "starting_structure": "a calculated one from the Alexandria database"}, "ground_state": {"method": "r²SCAN+rVV10", "program": "dft", "energy_above_hull_meV_per_atom": 54, "magnetic_order": "none"}, "notes_on_the_results": {"notes": ["ε∞ is 27.65 and ε₀ is 40.1, and 1/ε∞ − 1/ε₀, as a mean over directions, is 0.0112. The longitudinal polar modes that screen most lie between 16 and 19 meV.", "Electrons, at a point near k = (0.4, 0, 0): the conductivity mass is 0.14, and α uses ⟨√m⟩² = 0.25. Summed over the polar modes, α is 0.16, and with a mean phonon of 17 meV the length √(ħ/2mω) is 29.8 Å. The polaron is bound by 2.7 meV, and its mass is 0.15. With the band's anisotropy, the coupling is taken to add to the polaron's mass as α = 0.27 would in a round band. By direction and band, the masses run from about 0.049 to 1.0 or more, so one mass stands for them only roughly. None of these numbers for the electrons counts as a value, since in r²SCAN+rVV10 another valley at L, or a flat stretch of the band, lies within 0.05 eV of their edge, and the model leaves that out.", "Holes, at L: the conductivity mass is 0.12, and α uses ⟨√m⟩² = 0.16. Summed over the polar modes, α is 0.13, and with a mean phonon of 17 meV the length √(ħ/2mω) is 37.6 Å. The polaron is bound by 2.2 meV, and its mass is 0.13. With the band's anisotropy, the coupling is taken to add to the polaron's mass as α = 0.17 would in a round band. By direction and band, the masses run from about 0.080 to 1.5 or more, so one mass stands for them only roughly.", "With so narrow a calculated gap, ε∞ and a light band's mass can be far off, and the polarons' values with them.", "Spin–orbit coupling more than halves the gap in r²SCAN+rVV10, so these values, which leave it out, may be far off."]}, "run_times": {"this_property": ["r²SCAN+rVV10 finite-difference Γ-point phonons with their ground state (4 atoms, 7×7×7 k-mesh): 16 s on 16 vCPUs (AMD EPYC).", "r²SCAN DFPT permittivity and Born charges with their ground state (4 atoms, 7×7×7 k-mesh, 11×11×11 k-mesh for the density and further k-points of its own for the field's response): 2.1 min on 4 vCPUs (AMD EPYC).", "r²SCAN+rVV10 single point with band energies, 6 runs (4 atoms, 6×6×6 k-mesh): from 5 s (bands at 1 k-point) to 18 s (bands at 197 k-points) on 4 vCPUs (Intel Xeon), summing to 48 s.", "Together these used 16 vCPU-minutes."]}}